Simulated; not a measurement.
{"formula": "CuRhVS4", "space_group": "Imma", "property": "relaxed structure and formation energy", "method": {"name": "r²SCAN", "program": "dft", "known_error": "On magnetic metals in our tests, it missed measured formation enthalpies by 0.08 eV per atom and volumes by 2% on average. Its competing phases and elements may have used any of our builds. Put on one zero, their energies agreed within 0.13 meV per atom in nine of ten, but about one magnetic run in fifty ended in another state."}, "notes": ["A learned potential took the relaxation's first steps, and DFT finished it. No distortion of lower symmetry was looked for, except any that an order of spins or orbitals brings, so the crystal may be unstable against one.", "The hull is built from a list of measured and predicted phases of these elements, in the same method. Most of those were relaxed by a learned potential and then loosely by DFT, which in a few left the potential's cell as it was.", "In our tests the cohesive energies of 22 transition metals missed by 0.4 eV per atom on average, and a compound carries its elements' errors in proportion.", "The states at the Fermi level are averaged over about 0.1 eV.", "A label such as S1 counts that element's sites, in the structure's order.", "The formation energy is relative to fcc Cu, fcc Rh, bcc V and orthorhombic S₈.", "Our list of phases has no other structure of this formula, so none was compared.", "Without a U, r²SCAN can turn an insulating sulfide or selenide with moments into a metal, as r²SCAN did GaV₄S₈ in our tests, though most such metals had no gap in HSE06 either.", "r²SCAN can give a metal moments that are too large, or that the real one lacks, and can choose the wrong order."], "structure": {"cell": {"a": 6.714, "b": 7.118, "c": 9.875}, "sites": [["Cu", "4e", 0, 0.25, 0.631], ["Rh", "4a", 0, 0, 0], ["V", "4c", 0.25, 0.25, 0.25], ["S", "8h", 0, 0.0113, 0.2414], ["S", "8i", 0.2353, 0.25, 0.0076]], "relaxed_in": "r²SCAN", "before_relaxation": {"source": "a calculated one from the Alexandria database", "space_group": "Imma", "cell": {"a": 6.698, "b": 7.2, "c": 9.907}, "sites": [["Cu", "4e", 0, 0.25, 0.6323], ["Rh", "4a", 0, 0, 0], ["V", "4c", 0.25, 0.25, 0.25], ["S", "8h", 0, 0.0128, 0.2421], ["S", "8i", 0.2354, 0.25, 0.0092]]}}, "values": {"formation_energy_eV_per_atom": -0.787, "energy_above_hull_meV_per_atom": 11, "cohesive_energy_eV_per_atom": 4.48, "band_gap_eV": 0.0, "states_at_fermi_level_per_eV_per_atom": 0.42, "unenhanced_sommerfeld_coefficient_mJ_per_K2_per_mol_of_atoms": 0.99, "density_g_per_cm3": 4.86, "volume_Å3_per_atom": 16.86, "magnetic_order": "ferromagnetic", "kind_of_order_is_decided_in_this_method": true, "net_moment_μB_per_formula_unit": 1.16, "dimensions_of_bonding": 3, "is_polar": false, "nearest_neighbours_Å": {"Cu–S": 2.24, "Rh–S": 2.38, "V–S": 2.39}, "neighbours": {"Cu": "4 S (2 at 2.24 and 2 at 2.25 Å) [CuS₄ tetrahedron, angles 105 to 112°]", "Rh": "6 S at 2.38 Å [RhS₆ octahedron, angles 83 to 97°]", "V": "6 S (4 at 2.39 and 2 at 2.40 Å) [VS₆ octahedron, angles 86 to 94°]", "S1": "1 Cu at 2.25 Å, 1 Rh at 2.38 Å and 2 V at 2.39 Å", "S2": "1 Cu at 2.24 Å, 2 Rh at 2.38 Å and 1 V at 2.40 Å"}, "shortest_distances_of_other_pairs_Å": {"V–V": 3.36, "Rh–V": 3.48, "Rh–Rh": 3.56}, "lowest_mixture_of_other_formulas": [{"formula": "Cu3VS4", "space_group": "P-43m", "share_of_atoms": 0.381, "formation_energy_eV_per_atom": -0.718, "structure_is_from": "the Materials Project"}, {"formula": "Rh2S3", "space_group": "Pbcn", "share_of_atoms": 0.286, "formation_energy_eV_per_atom": -0.626, "structure_is_from": "the Materials Project"}, {"formula": "V5S8", "space_group": "C2/m", "share_of_atoms": 0.248, "formation_energy_eV_per_atom": -1.2, "structure_is_from": "the Materials Project"}, {"formula": "RhS2", "space_group": "Pnma", "share_of_atoms": 0.086, "formation_energy_eV_per_atom": -0.568, "structure_is_by_analogy": true}], "energy_above_that_mixture_meV_per_atom": 11}, "notes_on_the_results": {"notes": ["Through its 4 S, Cu shares corners with 6 Rh and 6 V. Through its 6 S, Rh shares edges with 2 Rh and 4 V, and corners with 6 Cu. Through its 6 S, V shares edges with 4 Rh and 2 V, and corners with 6 Cu."]}, "run_times": {"relaxation_and_ground_state": ["The learned potential PET-OMat, first guess at the structure, which DFT may not use (14 atoms): 14 s on 4 vCPUs (Intel Xeon).", "r²SCAN single point, 2 runs (14 atoms): 12 s (192 k-points, light settings) and 18 s (48 k-points, spin-polarised) on 4 vCPUs (AMD EPYC).", "r²SCAN single point, 16 runs (spin-polarised): from 7 s (14 atoms, 256 k-points, light settings) to 2.0 min (56 atoms, 96 k-points) on 16 vCPUs (AMD EPYC), summing to 10 min.", "r²SCAN relaxation, 3 runs (spin-polarised, 5 steps): from 18 s (14 atoms, 192 k-points) to 64 s (28 atoms, 100 k-points) on 16 vCPUs (AMD EPYC), summing to 1.8 min.", "r²SCAN single point with band energies, 2 runs (14 atoms, 384 k-points, spin-polarised): 19 s (bands at 4 k-points) and 29 s (bands at 176 k-points) on 16 vCPUs (AMD EPYC).", "Together these used 3.5 vCPU-hours."]}}